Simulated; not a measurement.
{"formula": "K5V3O10", "space_group": "P4_12_12", "property": "band gap under pressure", "method": {"name": "r²SCAN, from cells of slightly less and more volume with the shape and atoms relaxed, at 0 K", "program": "dft", "known_error": "In our tests of r²SCAN on nine mostly stiff crystals without moments, the gap's dE/d ln V was on average 1.0 eV from the measured one and its dE/dP 7 meV per GPa, though a soft crystal's error per GPa can be many times that."}, "notes": ["The remaining notes are on the crystal's structure and ground state.", "In a chromate or an alkali metal's vanadate, the gap in r²SCAN can be too wide, as four were by 15 to 23% in our tests."], "caution": "Some of these results are doubtful; see the notes after them.", "values": {"gap_slope_with_pressure_meV_per_GPa": 3.0, "gap_slope_with_log_volume_eV": -0.1, "least_direct_gap_slope_with_log_volume_eV": -0.1, "hydrostatic_bulk_modulus_GPa": 32.8}, "structure": {"cell": {"a": 8.143, "c": 18.735}, "sites": [["K", "4a", 0.2352, 0.2352, 0], ["K", "8b", 0.0023, 0.9722, 0.1111], ["K", "8b", 0.013, 0.4785, 0.3659], ["V", "4a", 0.6908, 0.6908, 0], ["V", "8b", 0.2286, 0.2366, 0.7671], ["O", "8b", 0.0229, 0.2196, 0.2636], ["O", "8b", 0.0608, 0.3362, 0.7382], ["O", "8b", 0.0955, 0.8166, 0.5131], ["O", "8b", 0.2162, 0.2444, 0.4271], ["O", "8b", 0.2312, 0.2399, 0.8573]], "relaxed_in": "r²SCAN", "starting_structure": "a calculated one from the Materials Project"}, "ground_state": {"method": "r²SCAN", "program": "dft", "energy_above_hull_meV_per_atom": 0, "band_gap_eV": 3.46, "magnetic_order": "none"}, "notes_on_the_results": {"notes": ["With 2% less and more volume (steps of 0.02 in ln V), and the shape and atoms relaxed, the pressure changes by +0.69 and −0.62 GPa, which is a bulk modulus of 32.8 GPa. Each 1% of volume changes a by 0.30% and c by 0.40%.", "The r²SCAN gap changes by +2 meV when squeezed and by −2 meV when stretched, so dE/d ln V is −0.10 eV and dE/dP is 3.0 meV per GPa.", "The gap stays direct, so the least direct gap has nearly the same slope.", "A slope of under 1 eV in the volume is within the method's error, so even its sign is unsure."]}, "run_times": {"this_property": ["r²SCAN relaxation in a fixed cell, 5 runs (72 atoms, 32 k-points): from 91 s (2 steps) to 3.1 min (6 steps) on 16 vCPUs (Intel Xeon), summing to 12 min.", "r²SCAN single point with band energies, 3 runs (72 atoms, 8 k-points, bands at 12 k-points): 37 to 49 s each on 16 vCPUs (Intel Xeon), summing to 2.0 min.", "Together these used 3.9 vCPU-hours."]}}